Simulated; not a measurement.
{"material": "Hf0.5Zr0.5O2 with Yb on 6.25% of the cation sites and compensating vacancies on 1.56% of the O sites, stress-free", "series": ["Hf0.5Zr0.5O2 with 2 X on cation sites and 1 anion vacancy, in a cell of 32 formula units, stress-free: the element X changes", "Fluorite oxides with 2 Yb on cation sites and 1 anion vacancy, in a cell of 32 formula units, stress-free: the host changes", "Hf0.5Zr0.5O2 with 2n Yb on cation sites and n anion vacancies, in a cell of 32 formula units, stress-free: the number n changes"], "method": "Plane-wave PAW DFT in our DFT code, with static nuclei, in a neutral periodic cell of 32 formula units, Hf15Zr15Yb2O63. Structures were searched with the learned potential PET-MAD, which also proposed the steps, and relaxed on r²SCAN+rVV10's forces at the k-point (¼, ¼, ¼). Values in r²SCAN, PBEsol and LDA are each relaxed again in that functional, on its own lattice, and HSE06's are single points on the r²SCAN+rVV10 structures. Energies, gaps and charges are taken on four k-points that include Γ, after a search for lower electronic states, which also tries spin in the main method, and in the others if the gap is narrow. A gap is between the last filled and the first empty level there, a defect's included. The smooth cutoff is centred at 570 eV, or 510 eV in HSE06. The cell's edges are free and its angles held. The polar phase's long axis is a, its polar and spacer layers alternate along b, and its polar axis is c. Space groups are those of the pure oxides. The starting state was tested for a plateau by relaxing its atoms further, towards 0.001 eV/Å, and then its cell if they moved, and any fall of over 0.5 meV per formula unit was kept. The reversed states and any minimum on a route weren't tested so. The cations are in one fixed quasi-random arrangement. The 4f shell of Yb is held in the core. Coordinations are Hoppe's effective ones, with their weighted bond lengths. The dopants' and vacancies' sites aren't searched again in the reversed state, so it can differ in energy. Uniform reversal is a climbing elastic band on which the rows of anions along c are held in step, as is the ions' net shift along a and b. The atoms are otherwise free. A barrier is its top over the starting state. That top wasn't tested for a second unstable direction, so a lower way may lie beside it. The polarisation is half the charge that a reversal moves along c, by Berry phases. Those phases, and the images' and the reversed state's energies, are at (¼, ¼, ¼). The steepest slope is the field along c at which the band's own path would run downhill throughout. Nothing is relaxed in a field, so it only estimates the intrinsic coercive field. Real films switch by nuclei and moving walls, at lower fields. The free path holds no atoms, and its barrier depends on the cell's size. It was searched with PET-MAD, on which its way between the saddles rests. The other methods have only the saddle that is highest in the main one.", "known_errors": ["The checks against measurements give mean differences, for r²SCAN+rVV10 unless another method is named. Our marks were set beforehand. A value's is in brackets, and changes between compositions or stresses have to be within 50% of their size, with 80% going the right way.", "The polarisation by the tetragonal route, against spontaneous ones inferred from Y-doped HfO2 films: 12% off on 3 values (mark 20%). This met our marks.", "That polarisation, against √3 times the remanent one of (111) HfO2 films with Ce, Y or Zr: 2.1 times as large on 5 values (mark 20%); the changes are 46% off; 2 of 2 go the right way. This missed our marks. A remanent value counts only the part of a film that is polar and switches.", "The steepest slope of a uniform reversal's energy against its polarisation, on the route where it's least, against the coercive fields along c of (111) HfO2 films with Ce, Y or Zr: 7.7 times as large on 5 values (mark 50%). This missed our marks. Films switch by nuclei and moving walls.", "Barriers have no measured values. Other dopants weren't checked, nor the effects of vacancies or strain.", "VASP's r²SCAN+rVV10 differs by 4% on 22 barriers (of 74 meV per formula unit on average).", "In undoped crystals, on 24 barriers (of 106 meV per formula unit on average), the differences from the RPA are 5% for r²SCAN+rVV10, 7% for r²SCAN, 5% for PBEsol, 9% for LDA and 12% for HSE06.", "The free path is searched twice, the second time harder, and the lower sound one is kept. ", "Our DFT code warns that the Berry phases' mesh is coarse, but 2×2×4 k-points changed 15 polarisations by 0.3% at most.", "Another quasi-random arrangement of the dopants changed 48 uniform barriers by 11% on average, and 37 meV per formula unit at most."], "starting_state": {"r²SCAN+rVV10": {"a_b_c_A": [5.257, 5.051, 5.087], "volume_per_cation_site_A3": 33.77, "by_element": {"Yb": {"coordination": 6.3, "bond_A": 2.228, "bader_charge_e": 2.2}, "Hf": {"coordination": 6.7, "bond_A": 2.131, "bader_charge_e": 2.73}, "Zr": {"coordination": 6.6, "bond_A": 2.142, "bader_charge_e": 2.69}, "O": {"coordination": 3.4, "bond_A": 2.139, "bader_charge_e": -1.36}}, "mean_anion_shifts_from_fluorite_A": {"tetragonal_along_a": 0.343, "polar_along_c": 0.273, "antipolar_along_c": 0.269}}, "gap_eV": {"r²SCAN+rVV10": 3.79, "HSE06": 4.91}}, "uniform_reversal": {"by the tetragonal structure": {"motion": "The threefold oxygens go back through their fluorite sites, and the same layers end polar.", "barrier_meV_per_formula_unit": {"r²SCAN+rVV10": 45.2, "r²SCAN": 46.2, "PBEsol": 43.2, "LDA": 39.2, "HSE06": 44.0}, "polarisation_uC_per_cm2": {"r²SCAN+rVV10": 49.4, "r²SCAN": 47.7, "PBEsol": 49.9, "LDA": 51.8}, "steepest_slope_as_a_field_there_and_back_MV_per_cm": {"r²SCAN+rVV10": [10.6, 9.3], "r²SCAN": [10.9, 9.1], "PBEsol": [10.3, 9.0], "LDA": [9.7, 8.8]}, "reversed_state's_energy_meV_per_formula_unit": {"r²SCAN+rVV10": 12.0, "r²SCAN": 12.0, "PBEsol": 11.2, "LDA": 10.8}, "r²SCAN+rVV10": {"tetragonal_minimum": "yes", "anions'_mean_travel_against_the_cations_A": 0.539, "effective_charge_of_an_anion_over_that_travel_e": -1.96, "images": {"charge_switched_uC_per_cm2": [0.0, 6.0, 12.3, 19.3, 27.5, 35.9, 46.0, 59.6, 71.8, 78.9, 85.7, 92.4, 98.7], "energy_meV_per_formula_unit": [0.0, 5.8, 19.2, 32.8, 38.7, 34.6, 29.3, 37.4, 45.1, 41.3, 30.5, 12.0], "largest_force_left_eV_per_A": 0.06}}, "top": {"r²SCAN+rVV10": {"a_b_c_A": [5.214, 5.083, 5.09], "volume_per_cation_site_A3": 33.72, "by_element": {"Yb": {"coordination": 6.7, "bond_A": 2.243, "bader_charge_e": 2.21}, "Hf": {"coordination": 6.4, "bond_A": 2.125, "bader_charge_e": 2.73}, "Zr": {"coordination": 6.4, "bond_A": 2.142, "bader_charge_e": 2.69}, "O": {"coordination": 3.3, "bond_A": 2.139, "bader_charge_e": -1.36}}, "mean_anion_shifts_from_fluorite_A": {"tetragonal_along_a": 0.279, "polar_along_c": -0.112, "antipolar_along_c": -0.089}}, "gap_eV": {"r²SCAN+rVV10": 4.24, "HSE06": 5.36}}}, "with the layers changing roles": {"motion": "The spacer layers turn polar as the polar ones turn into spacers. Halfway is the Pbcn structure, or the tetragonal one where the antipolar shift vanishes.", "barrier_meV_per_formula_unit": {"r²SCAN+rVV10": 49.2, "r²SCAN": 49.0, "PBEsol": 47.3, "LDA": 44.0, "HSE06": 47.3}, "polarisation_uC_per_cm2": {"r²SCAN+rVV10": 49.2, "r²SCAN": 47.3, "PBEsol": 49.6, "LDA": 51.6}, "steepest_slope_as_a_field_there_and_back_MV_per_cm": {"r²SCAN+rVV10": [10.3, 9.9], "r²SCAN": [10.4, 9.5], "PBEsol": [10.2, 9.5], "LDA": [9.5, 8.9]}, "reversed_state's_energy_meV_per_formula_unit": {"r²SCAN+rVV10": 14.7, "r²SCAN": 14.1, "PBEsol": 15.1}, "antipolar_shift_near_halfway_A": {"r²SCAN+rVV10": 0.02, "r²SCAN": 0.01, "PBEsol": 0.01, "LDA": 0.01}, "r²SCAN+rVV10": {"anions'_mean_travel_against_the_cations_A": 0.538, "effective_charge_of_an_anion_over_that_travel_e": -1.96, "images": {"charge_switched_uC_per_cm2": [0.0, 5.3, 10.8, 16.8, 23.3, 29.7, 38.2, 47.9, 59.2, 67.5, 71.3, 81.3, 87.3, 92.9, 98.5], "energy_meV_per_formula_unit": [0.0, 4.6, 15.3, 28.0, 37.9, 41.1, 37.7, 34.4, 40.7, 48.0, 49.2, 41.5, 30.0, 19.2, 14.7], "largest_force_left_eV_per_A": 0.06}}, "top": {"r²SCAN+rVV10": {"a_b_c_A": [5.219, 5.085, 5.087], "volume_per_cation_site_A3": 33.75, "by_element": {"Yb": {"coordination": 6.7, "bond_A": 2.244, "bader_charge_e": 2.21}, "Hf": {"coordination": 6.3, "bond_A": 2.124, "bader_charge_e": 2.73}, "Zr": {"coordination": 6.4, "bond_A": 2.141, "bader_charge_e": 2.69}, "O": {"coordination": 3.3, "bond_A": 2.138, "bader_charge_e": -1.36}}, "mean_anion_shifts_from_fluorite_A": {"tetragonal_along_a": 0.282, "polar_along_c": -0.108, "antipolar_along_c": 0.098}}, "gap_eV": {"r²SCAN+rVV10": 4.15, "HSE06": 5.27}}}, "across the cation planes": {"motion": "The threefold oxygens go on through a plane of cations, by the Pbcm structure. That moves charge the opposite way to the other two routes.", "barrier_meV_per_formula_unit": {"r²SCAN+rVV10": 149.6, "r²SCAN": 161.4, "PBEsol": 151.7, "LDA": 149.2, "HSE06": 180.1}, "polarisation_uC_per_cm2": {"r²SCAN+rVV10": 66.4, "r²SCAN": 67.6, "PBEsol": 66.3, "LDA": 66.3}, "steepest_slope_as_a_field_there_and_back_MV_per_cm": {"r²SCAN+rVV10": [15.9], "r²SCAN": [18.2, 17.0], "PBEsol": [16.5], "LDA": [18.4, 16.5]}, "reversed_state's_energy_meV_per_formula_unit": {"r²SCAN+rVV10": 3.2, "r²SCAN": 3.3, "PBEsol": 3.0, "LDA": 2.8}, "r²SCAN+rVV10": {"anions'_mean_travel_against_the_cations_A": 0.704, "effective_charge_of_an_anion_over_that_travel_e": -2.02, "images": {"charge_switched_uC_per_cm2": [0.0, 7.7, 18.0, 31.1, 47.7, 66.4, 84.3, 100.6, 114.4, 125.1, 132.9], "energy_meV_per_formula_unit": [0.0, 8.5, 40.0, 87.5, 130.6, 149.5, 131.4, 86.9, 40.8, 11.7, 3.2], "largest_force_left_eV_per_A": 0.08}}, "top": {"r²SCAN+rVV10": {"a_b_c_A": [5.292, 5.002, 4.988], "volume_per_cation_site_A3": 33.01, "by_element": {"Yb": {"coordination": 6.1, "bond_A": 2.237, "bader_charge_e": 2.2}, "Hf": {"coordination": 6.2, "bond_A": 2.112, "bader_charge_e": 2.71}, "Zr": {"coordination": 6.0, "bond_A": 2.125, "bader_charge_e": 2.67}, "O": {"coordination": 3.1, "bond_A": 2.111, "bader_charge_e": -1.35}}, "mean_anion_shifts_from_fluorite_A": {"tetragonal_along_a": 0.358, "polar_along_c": 0.614, "antipolar_along_c": 0.614}}, "gap_eV": {"r²SCAN+rVV10": 3.73, "HSE06": 4.77}}}}, "easiest_uniform_route": {"r²SCAN+rVV10": "by the tetragonal structure", "r²SCAN": "by the tetragonal structure", "PBEsol": "by the tetragonal structure", "LDA": "by the tetragonal structure", "HSE06": "by the tetragonal structure"}, "lowest_free_path_found": {"search": "PET-MAD relaxed 14 paths, towards 3 reversed states. The one that was kept, by its r²SCAN+rVV10 top, began as the route by the tetragonal structure, taken as a moving front. It has 4 high summits in PET-MAD, of which r²SCAN+rVV10 refined 1.", "barrier_meV_per_formula_unit": {"r²SCAN+rVV10": 40.5, "r²SCAN": 41.1, "PBEsol": 38.5, "LDA": 34.0, "HSE06": 39.3}, "r²SCAN+rVV10": {"barrier_eV_per_cell": 1.3, "barrier_over_the_lowest_uniform_one": 0.9, "rows_of_oxygen_at_the_top": {"under a fifth of the way": 0, "on their way": 7, "over four fifths of the way": 1}}, "top": {"r²SCAN+rVV10": {"a_b_c_A": [5.212, 5.081, 5.092], "volume_per_cation_site_A3": 33.71, "by_element": {"Yb": {"coordination": 6.8, "bond_A": 2.25, "bader_charge_e": 2.22}, "Hf": {"coordination": 6.5, "bond_A": 2.128, "bader_charge_e": 2.73}, "Zr": {"coordination": 6.5, "bond_A": 2.141, "bader_charge_e": 2.69}, "O": {"coordination": 3.3, "bond_A": 2.141, "bader_charge_e": -1.36}}, "mean_anion_shifts_from_fluorite_A": {"tetragonal_along_a": 0.281, "polar_along_c": -0.121, "antipolar_along_c": -0.095}}, "gap_eV": {"r²SCAN+rVV10": 4.28, "HSE06": 5.41}}}, "changes": {"from": "Hf0.5Zr0.5O2, stress-free", "the barrier to uniform reversal by the tetragonal structure, in meV per formula unit": {"r²SCAN+rVV10": -17.0, "r²SCAN": -14.9, "PBEsol": -16.0, "LDA": -17.7, "HSE06": -15.4, "methods_agree_on_the_sign": "yes"}, "the barrier to uniform reversal with the layers changing roles, in meV per formula unit": "Not compared, as the two cases' bands pass by different structures halfway.", "the barrier to uniform reversal across the cation planes, in meV per formula unit": {"r²SCAN+rVV10": 1.4, "r²SCAN": -0.4, "PBEsol": -0.7, "LDA": 0.9, "HSE06": -1.4, "methods_agree_on_the_sign": "too close to tell"}, "the barrier on the lowest free path found, in meV per formula unit": {"methods_agree_on_the_sign": "yes", "note": "The two paths lead to different reversed states, by different routes, which the methods can rank differently."}, "the polarisation that reverses by the tetragonal structure, in μC/cm²": {"r²SCAN+rVV10": -4.4, "r²SCAN": -4.3, "PBEsol": -4.6, "LDA": -4.9, "methods_agree_on_the_sign": "yes"}, "the polarisation that reverses across the cation planes, in μC/cm²": {"r²SCAN+rVV10": -0.9, "r²SCAN": -0.9, "PBEsol": -0.7, "LDA": -0.4, "methods_agree_on_the_sign": "yes"}}, "r²SCAN+rVV10_structure_at_the_top_by_the_tetragonal_structure": {"cell_A": [[10.428, 0.0, 0.0], [0.0, 10.166, 0.0], [0.0, 0.0, 10.18]], "fractional_positions": {"Yb": "0.9908 0.0053 0.0253; 0.2499 0.5091 0.2807", "Hf": "0.9919 0.0061 0.5273; 0.0021 0.2535 0.7761; 0.9930 0.5014 0.5242; 0.0117 0.7506 0.2735; 0.2406 0.2451 0.5273; 0.2399 0.7415 0.5269; 0.5115 0.2410 0.2831; 0.4999 0.2499 0.7774; 0.5122 0.5109 0.0143; 0.4941 0.5022 0.5227; 0.5083 0.7410 0.2758; 0.7576 0.0077 0.7760; 0.7372 0.2467 0.0315; 0.7420 0.2443 0.5319; 0.7417 0.7563 0.0238", "Zr": "0.0133 0.2481 0.2749; 0.9947 0.5088 0.0288; 0.0039 0.7479 0.7769; 0.2536 0.0016 0.2735; 0.2528 0.9984 0.7698; 0.2368 0.2358 0.0097; 0.2553 0.5045 0.7771; 0.2435 0.7515 0.0234; 0.4948 0.0023 0.0225; 0.4905 0.0027 0.5241; 0.5020 0.7520 0.7684; 0.7624 0.0060 0.2801; 0.7591 0.5034 0.2768; 0.7587 0.5074 0.7754; 0.7452 0.7472 0.5235", "O": "0.1438 0.1237 0.1474; 0.1050 0.1119 0.3945; 0.1428 0.1126 0.6420; 0.1087 0.1255 0.8913; 0.1142 0.3724 0.1328; 0.1567 0.3570 0.3904; 0.0865 0.3591 0.6298; 0.1557 0.3644 0.8769; 0.1420 0.6272 0.1415; 0.1041 0.6200 0.4000; 0.1447 0.6113 0.6458; 0.1063 0.6184 0.8942; 0.0987 0.8680 0.1411; 0.1690 0.8589 0.3825; 0.0878 0.8605 0.6295; 0.1542 0.8644 0.8818; 0.3913 0.1563 0.1432; 0.3562 0.1346 0.4004; 0.3938 0.1298 0.6514; 0.3537 0.1222 0.8942; 0.4137 0.3893 0.3707; 0.3416 0.3817 0.6353; 0.3998 0.3749 0.9092; 0.4003 0.6134 0.1480; 0.3633 0.6436 0.4052; 0.3948 0.6259 0.6509; 0.3589 0.6274 0.8999; 0.3396 0.8969 0.1216; 0.4198 0.8974 0.3656; 0.3409 0.8818 0.6263; 0.4042 0.8833 0.8774; 0.6402 0.1137 0.1516; 0.6108 0.1129 0.4038; 0.6411 0.1208 0.6543; 0.6004 0.1335 0.9035; 0.5778 0.3637 0.1365; 0.6651 0.3567 0.3838; 0.5877 0.3637 0.6366; 0.6539 0.3805 0.8931; 0.6515 0.6165 0.1404; 0.6066 0.6091 0.3922; 0.6446 0.6161 0.6412; 0.6091 0.6315 0.8909; 0.5814 0.8536 0.1253; 0.6647 0.8536 0.3731; 0.5898 0.8634 0.6289; 0.6516 0.8816 0.8884; 0.8856 0.1450 0.1525; 0.8583 0.1362 0.4041; 0.8943 0.1357 0.6493; 0.8478 0.1443 0.8947; 0.8400 0.3938 0.1232; 0.9149 0.3939 0.3727; 0.8384 0.3900 0.6274; 0.9119 0.3971 0.8754; 0.8975 0.6371 0.1512; 0.8562 0.6328 0.4002; 0.8957 0.6337 0.6484; 0.8549 0.6368 0.9015; 0.8351 0.8900 0.1308; 0.9171 0.8926 0.3761; 0.8343 0.8974 0.6206; 0.9000 0.8881 0.8688"}}, "run_times": ["tighter r²SCAN+rVV10 relaxations of the phases in our DFT code, 12 runs (95 atoms): 54 to 172 s each on 8 vCPUs (AMD EPYC, Intel Xeon).", "one route's r²SCAN+rVV10 relaxations and elastic bands in our DFT code, with starts and steps from PET-MAD, 3 runs (95 atoms): 726 to 3,281 s each on 8 vCPUs (AMD EPYC).", "a search for paths with PET-MAD, and its r²SCAN+rVV10 saddles in our DFT code, 2 runs (95 atoms): 1,700 to 2,134 s each on 16 vCPUs (AMD EPYC).", "r²SCAN+rVV10 single points in our DFT code, with a search for lower electronic states and Bader charges (95 atoms): 1,720 s on 16 vCPUs (AMD EPYC).", "the phases, bands and saddle relaxed again in r²SCAN, in our DFT code, with steps from PET-MAD (95 atoms): 2,175 s on 8 vCPUs (AMD EPYC).", "tighter r²SCAN relaxations of the phases in our DFT code (95 atoms): 304 s on 8 vCPUs (AMD EPYC).", "r²SCAN single points in our DFT code, with a search for lower electronic states (95 atoms): 298 s on 16 vCPUs (AMD EPYC).", "the phases, bands and saddle relaxed again in PBEsol, in our DFT code, with steps from PET-MAD (95 atoms): 1,351 s on 8 vCPUs (AMD EPYC).", "tighter PBEsol relaxations of the phases in our DFT code (95 atoms): 237 s on 8 vCPUs (Intel Xeon).", "PBEsol single points in our DFT code, with a search for lower electronic states (95 atoms): 265 s on 16 vCPUs (Intel Xeon).", "the phases, bands and saddle relaxed again in LDA, in our DFT code, with steps from PET-MAD (95 atoms): 2,202 s on 8 vCPUs (AMD EPYC).", "tighter LDA relaxations of the phases in our DFT code (95 atoms): 302 s on 8 vCPUs (Intel Xeon).", "LDA single points in our DFT code, with a search for lower electronic states (95 atoms): 280 s on 16 vCPUs (AMD EPYC).", "HSE06 single points in our DFT code, with a search for lower electronic states (95 atoms): 74 s on one H200.", "r²SCAN+rVV10 single points in our DFT code, with a search for lower electronic states and Berry phases (95 atoms): 1,452 s on 16 vCPUs (AMD EPYC).", "r²SCAN single points in our DFT code, with a search for lower electronic states and Berry phases (95 atoms): 875 s on 16 vCPUs (AMD EPYC).", "PBEsol single points in our DFT code, with a search for lower electronic states and Berry phases (95 atoms): 811 s on 16 vCPUs (AMD EPYC).", "LDA single points in our DFT code, with a search for lower electronic states and Berry phases (95 atoms): 591 s on 16 vCPUs (AMD EPYC).", "r²SCAN+rVV10 single points in our DFT code, with a search for lower electronic states, 2 runs (95 atoms): 122 to 194 s each on 16 vCPUs (AMD EPYC)."]}